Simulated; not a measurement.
{"formula": "Na3Mn2InSe6", "space_group": "C2/m", "property": "electric field gradients and quadrupole couplings", "method": {"name": "r²SCAN", "program": "dft", "known_error": "In our tests on 74 crystals, none a known magnet or with a U, 83 quadrupole couplings lay typically 10% from the measured ones, but small ones can be far off, and in four salts with nearly degenerate d orbitals Fe's Mössbauer splittings were mostly 1.6 to 3 times too large."}, "notes": ["The gradients are for atoms at rest. Vzz is the tensor's principal value of largest size. A coupling is the size of eQVzz/h, for the isotope's tabulated quadrupole moment Q (Stone, IAEA, INDC(NDS)-0833, 2021). A site's number counts its element's sites in the structure's order.", "Spin–orbit coupling is left out, which can move the gradients at and beside In. In our tests it moved some heavy elements' by next to nothing, and Bi's in Bi₂Se₃ by over half.", "The gradients are those of the magnetic state, whose order, uneven filling of the orbitals or slight distortion can give a site a gradient or an asymmetry that the structure's symmetry forbids. Where it makes a site's atoms differ, the largest is given. An NQR line leaves out the hyperfine field of that order, which would split it.", "The remaining notes are on the crystal's structure and ground state.", "Without a U, r²SCAN can turn an insulating sulfide or selenide with moments into a metal, as r²SCAN did GaV₄S₈ in our tests, though most such metals had no gap in HSE06 either.", "r²SCAN can give a metal moments that are too large, or that the real one lacks, and can choose the wrong order."], "structure": {"cell": {"a": 6.685, "b": 11.582, "c": 7.279, "beta": 107.89}, "sites": [["Na", "2a", 0, 0, 0], ["Na", "4g", 0, 0.3365, 0], ["Mn", "4h", 0, 0.1668, 0.5], ["In", "2d", 0, 0.5, 0.5], ["Se", "4i", 0.2243, 0, 0.7124], ["Se", "8j", 0.2448, 0.3267, 0.7121]], "relaxed_in": "r²SCAN", "starting_structure": "a calculated one from the Alexandria database"}, "values": {"sites": {"Na1": {"Vzz_1e21_V_per_m2": -0.41, "asymmetry": 0.18, "isotope": "23Na", "quadrupole_coupling_size_MHz": 1.03, "highest_NQR_line_MHz": 0.516}, "Na2": {"Vzz_1e21_V_per_m2": -0.33, "asymmetry": 0.43, "isotope": "23Na", "quadrupole_coupling_size_MHz": 0.826, "highest_NQR_line_MHz": 0.425}, "Mn": {"Vzz_1e21_V_per_m2": -0.1, "asymmetry": 0.67, "isotope": "55Mn", "quadrupole_coupling_size_MHz": 0.798, "highest_NQR_line_MHz": 0.223}, "In": {"Vzz_1e21_V_per_m2": 0.91, "asymmetry": 0.13, "Vzz_axis": "at 51° to its shortest bond (to Se)", "isotope": "115In", "quadrupole_coupling_size_MHz": 16.9, "highest_NQR_line_MHz": 2.82}, "Se1": {"Vzz_1e21_V_per_m2": -7.12, "asymmetry": 0.27}, "Se2": {"Vzz_1e21_V_per_m2": -7.7, "asymmetry": 0.37}}}, "ground_state": {"method": "r²SCAN", "program": "dft", "energy_above_hull_meV_per_atom": 17, "magnetic_order": "ferromagnetic"}, "notes_on_the_results": {"notes": ["By Löwdin's projections, In's p orbital along the axis of Vzz holds 0.56 electrons, and the two across it 0.55 each on average. These counts move charge from anions to cations, so they compare only between sites with like neighbours, and to about 0.03 electron. In our tests an imbalance of under 0.2 electron followed the gradient poorly.", "At Na1, Na2, Mn, Se1 and Se2, a coarser mesh of k-points may change the gradient by up to a quarter, or by 0.04 × 10²¹ V/m² where it is small."]}, "run_times": {"this_property": ["r²SCAN single point with electric field gradients, 2 runs (12 atoms, spin-polarised): 76 s (360 k-points) and 2.9 min (800 k-points) on 16 vCPUs (Intel Xeon).", "r²SCAN single point (12 atoms, 480 k-points, spin-polarised): 2.8 min on 16 vCPUs (Intel Xeon).", "Together these used 1.9 vCPU-hours."]}}